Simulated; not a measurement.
{"material": "P6₃/mmc MnAs(10-10) on Pm-3m ThRh₃(100)", "family": "joints between two conductors", "design": {"substrate": "ThRh3", "film": "MnAs", "fit": 1}, "method": "One abrupt interface between two stoichiometric slabs in vacuum, at 0 K, with the film strained to the substrate. Indices are on the axes of each space group's standard setting. Each crystal was relaxed beforehand in r²SCAN+rVV10 in VASP. The learned potential PET-MAD ranked its faces and endings, and with D3 chose the arrangement, and but for magnetic metals and some other magnets set the film's thinning and inner displacements and each slab's far face, which DFT holds as they are. r²SCAN+rVV10 in our DFT code (PAW, 480 eV, dipole correction) relaxed up to 6 Å on each side of the interface, and the same atoms of each slab alone, for up to three pairs of endings. The values are those of the pair with the highest work of separation less the cost of its two cuts, which is the potential's less what the bare slabs gain in DFT.", "check_against_measurements": {"summary": "The works were compared with published values for 30 pairs. The 6 pairs of solid elements, whose values rest on estimated surface energies, were 0.27 J/m² off (root mean square), but the 24 of a metal on a carbide, nitride or boride, mostly measured as liquid drops and then raised by 28% (the median by which the solid metals' calculated surface energies exceed their liquids' measured surface tensions), were 1.3 J/m² too high on average, and their differences hardly beat predicting none (1.15 against 1.26 J/m²). The work functions of 41 faces, nearly all of elements, were 0.31 eV off, and 0.11 eV too low on average. Works between other compounds, and the distance, are unchecked. About a fifth of the library was added after this comparison: most of its magnets, ordered alloys and semimetals, every crystal of over 24 atoms, and those with Pr, Nd or a noble gas.", "properties": {"work of separation": {"bar": "missed, with an error in a change of 1.18 J/m², against a bar of 0.45 and 1.44 for predicting no change", "least_change_taken_as_resolved": "1.45 J/m²"}, "contact potential": {"bar": "missed, with an error in a change of 0.41 eV, against a bar of 0.30 and 0.82 for predicting no change", "least_change_taken_as_resolved": "0.45 eV"}}}, "warnings": ["r²SCAN often makes a magnetic metal's moments too large, as it may MnAs's.", "Nothing tests how far the two crystals would react in time, or whether this interface could be grown. Other faces, endings or oxygen contents can give very different values."], "caution": "Some of these results are doubtful; see the notes after them.", "substrate": {"formula": "ThRh3", "space_group": "Pm-3m", "lattice_lengths_A": [4.095, 4.095, 4.095], "face": "(100)", "cells_in_the_ending": 1, "outer_planes_before_relaxing": "Rh₂, ThRh at 2.0 Å", "on_the_relaxed_bare_face": "each element's outermost atom lies at a depth of 0.0 Å for Rh and 1.9 Å for Th", "bare_work_function_eV": 4.83}, "film": {"formula": "MnAs", "space_group": "P6_3/mmc", "lattice_lengths_A": [3.736, 3.736, 5.686], "face": "(10-10)", "cells_in_the_ending": 1, "outer_planes_before_relaxing": "As, Mn₂ at 1.1 Å, As at 2.2 Å", "on_the_relaxed_bare_face": "each element's outermost atom lies at a depth of 0.0 Å for As and 1.1 Å for Mn", "note": "The lattice lengths are the unstrained crystal's, and the bare levels the strained film's.", "bare_work_function_eV": 4.88}, "fit": "3 cells of MnAs(10-10) on 4 of ThRh₃(100), with [0001] along [011], in 67.1 Å² and 96 atoms; the film is strained by +3.3% and +1.8% in the plane and −2.9% along its normal", "values": {"work_of_separation_J_per_m2": 3.24, "shortest_distance_across_A": 2.31, "contact_potential_eV": 0.05}, "standard_errors": {}, "definitions": {"work_of_separation_J_per_m2": "The energy to part the interface into two relaxed slabs, with the film still strained.", "shortest_distance_across_A": "The shortest distance between an atom of the substrate and one of the film.", "contact_potential_eV": "The film's work function less the substrate's, on the bare faces that join."}, "search": ["the learned potential PET-MAD, with D3's dispersion, relaxed 32 placings of 2 pairs of endings, and has a work of separation of 4.40 J/m² for this one", "ThRh₃ ends, before relaxing and in one cell of its face, in Rh₂, ThRh at 2.0 Å", "MnAs ends, before relaxing and in one cell of its face, in As, Mn₂ at 1.1 Å, As at 2.2 Å", "the potential has no spin, and was given V in place of Mn", "in the search, magnetic MnAs kept its bulk's structure throughout"], "other_endings": [], "bonding": "shortest distance across 2.31 Å (As–Rh, the film's atom first); contacts within 1.17 times their covalent radii and 0.7 Å of both atoms' shortest: As–Rh 16.4 per nm² at 2.31–2.99 Å, Mn–Rh 17.9 per nm² at 2.58–2.93 Å", "magnetism": ["bulk MnAs is ferromagnetic, with 3.8 µB on Mn and 3.6 µB for each formula unit, which came lowest from 6 collinear starts in VASP's r²SCAN before it was relaxed, by 61 meV for each magnetic atom; longer and non-collinear orders weren't tried, and the real crystal's may differ", "in our DFT code's spheres, which differ from VASP's, its magnetic atoms nearest the interface have 3.7 to 3.9 µB on Mn, against 3.9 µB on Mn at the bare face; inside the slab they have 3.7 µB on Mn", "with spins started as in the bulk, the joined cell has 90.2 µB, and its parts 90.7"], "moments_of_the_structures_atoms_bohr_magnetons": [-0.0, 0.0, -0.0, -0.0, -0.0, -0.01, 0.0, 0.0, 0.01, 0.0, 0.06, 0.06, -0.0, 0.0, 0.0, 0.0, -0.0, -0.0, -0.01, 0.0, 0.01, 0.04, 0.08, 0.04, -0.0, -0.0, 0.0, 0.0, 0.0, -0.01, 0.0, 0.0, 0.0, 0.01, -0.01, -0.01, -0.0, 0.0, 0.0, 0.0, -0.0, 0.0, 0.0, -0.02, 0.01, 0.04, 0.04, 0.08, -0.29, 3.92, 3.92, -0.16, -0.18, 3.73, 3.72, -0.18, -0.16, 3.78, 3.78, -0.16, -0.15, 3.75, 3.93, -0.09, -0.29, 3.92, 3.92, -0.16, -0.18, 3.72, 3.72, -0.16, -0.17, 3.71, 3.64, -0.16, -0.17, 3.77, 3.71, -0.06, -0.29, 3.92, 3.92, -0.16, -0.18, 3.72, 3.72, -0.18, -0.17, 3.77, 3.77, -0.18, -0.15, 3.76, 3.7, -0.08], "structure": {"cell_A": [[4.095, 4.095, 0.0], [-8.19, 8.19, 0.0], [0.0, 0.0, 38.4]], "symbols": "Th Rh Rh Rh Th Rh Rh Rh Th Rh Rh Rh Th Rh Rh Rh Th Rh Rh Rh Th Rh Rh Rh Th Rh Rh Rh Th Rh Rh Rh Th Rh Rh Rh Th Rh Rh Rh Th Rh Rh Rh Th Rh Rh Rh As Mn Mn As As Mn Mn As As Mn Mn As As Mn Mn As As Mn Mn As As Mn Mn As As Mn Mn As As Mn Mn As As Mn Mn As As Mn Mn As As Mn Mn As As Mn Mn As", "substrate_atoms": 48, "positions_from_the_learned_potential_A": [[-4.09, 4.09, 7.64], [-2.04, 6.14, 7.82], [-4.09, 6.14, 9.68], [-2.05, 4.09, 9.68], [-0.0, 8.19, 11.74], [-2.05, 6.14, 11.76], [-4.08, 6.16, 13.79], [-2.03, 4.11, 13.78], [-4.03, 4.16, 15.77], [-2.01, 6.19, 15.9], [-4.17, 6.25, 18.01], [-1.94, 4.02, 18.0], [-4.09, 8.19, 7.64], [-2.04, 10.23, 7.82], [-4.09, 10.24, 9.68], [-2.05, 8.19, 9.68], [-4.1, 8.19, 11.74], [-6.14, 6.14, 11.76], [-4.06, 10.25, 13.78], [-2.03, 8.2, 13.8], [-3.99, 8.23, 15.77], [-6.14, 6.19, 15.91], [-2.98, 10.64, 18.89], [-1.9, 8.3, 17.94], [-8.19, 8.19, 7.64], [-6.14, 10.23, 7.82], [0.0, 2.05, 9.68], [-6.14, 8.19, 9.68], [4.09, 4.1, 11.74], [2.05, 2.05, 11.76], [-0.09, 2.01, 13.77], [-6.18, 8.1, 13.77], [-4.39, 11.98, 16.01], [1.94, 1.95, 15.44], [0.25, 2.11, 17.49], [-6.1, 8.48, 17.5], [0.0, 4.09, 7.64], [2.05, 6.14, 7.82], [0.0, 6.14, 9.68], [2.05, 4.09, 9.68], [-0.0, 4.1, 11.74], [-2.05, 2.05, 11.76], [0.01, 6.17, 13.79], [2.06, 4.13, 13.77], [0.05, 4.22, 15.76], [-2.0, 2.06, 15.89], [0.12, 6.29, 17.95], [2.46, 5.19, 18.89], [-8.08, 8.28, 30.76], [1.81, 4.52, 29.71], [-0.23, 2.48, 29.71], [-0.57, 4.86, 28.66], [-1.26, 1.45, 27.61], [-5.01, 11.35, 26.57], [-7.06, 9.3, 26.57], [0.79, 3.5, 25.52], [-8.08, 8.28, 24.47], [1.81, 4.52, 23.42], [-0.23, 2.48, 23.42], [-0.57, 4.86, 22.38], [-1.26, 1.45, 21.33], [-5.01, 11.35, 20.28], [-7.06, 9.3, 20.28], [0.79, 3.5, 19.23], [-2.62, 2.82, 30.76], [-0.92, 7.25, 29.71], [-2.96, 5.21, 29.71], [-3.3, 7.59, 28.66], [-3.99, 4.18, 27.61], [0.45, 5.89, 26.57], [-1.6, 3.84, 26.57], [-1.94, 6.23, 25.52], [-2.62, 2.82, 24.47], [-0.92, 7.25, 23.42], [-2.96, 5.21, 23.42], [-3.3, 7.59, 22.38], [-3.99, 4.18, 21.33], [0.45, 5.89, 20.28], [-1.6, 3.84, 20.28], [-1.94, 6.23, 19.23], [-5.35, 5.55, 30.76], [-3.65, 9.98, 29.71], [-5.69, 7.94, 29.71], [-6.03, 10.32, 28.66], [-6.72, 6.91, 27.61], [-2.28, 8.62, 26.57], [-4.33, 6.57, 26.57], [-4.67, 8.96, 25.52], [-5.35, 5.55, 24.47], [-3.65, 9.98, 23.42], [-5.69, 7.94, 23.42], [-6.03, 10.32, 22.38], [-6.72, 6.91, 21.33], [-2.28, 8.62, 20.28], [-4.33, 6.57, 20.28], [-4.67, 8.96, 19.23]], "relaxed_positions_A": [[-4.09, 4.09, 7.64], [-2.04, 6.14, 7.82], [-4.09, 6.14, 9.68], [-2.05, 4.09, 9.68], [-0.0, 8.19, 11.74], [-2.05, 6.14, 11.76], [-4.09, 6.16, 13.76], [-2.03, 4.1, 13.76], [-4.06, 4.14, 15.78], [-2.02, 6.17, 15.79], [-4.14, 6.19, 17.87], [-2.0, 4.04, 17.86], [-4.09, 8.19, 7.64], [-2.04, 10.23, 7.82], [-4.09, 10.24, 9.68], [-2.05, 8.19, 9.68], [-4.1, 8.19, 11.74], [-6.14, 6.14, 11.76], [-4.09, 10.26, 13.79], [-2.04, 8.23, 13.77], [-3.99, 8.22, 15.8], [-6.16, 6.23, 15.93], [-2.67, 10.53, 18.78], [-1.93, 8.19, 17.84], [-8.19, 8.19, 7.64], [-6.14, 10.23, 7.82], [0.0, 2.05, 9.68], [-6.14, 8.19, 9.68], [4.09, 4.1, 11.74], [2.05, 2.05, 11.76], [-0.09, 1.99, 13.79], [-6.2, 8.1, 13.79], [-4.36, 12.02, 16.09], [1.93, 1.93, 15.49], [0.36, 2.19, 17.62], [-6.0, 8.56, 17.63], [0.0, 4.09, 7.64], [2.05, 6.14, 7.82], [0.0, 6.14, 9.68], [2.05, 4.09, 9.68], [-0.0, 4.1, 11.74], [-2.05, 2.05, 11.76], [0.03, 6.15, 13.77], [2.07, 4.11, 13.79], [0.03, 4.21, 15.79], [-1.96, 2.03, 15.92], [0.01, 6.26, 17.83], [2.33, 5.5, 18.77], [-8.05, 8.31, 30.78], [1.85, 4.55, 29.73], [-0.2, 2.51, 29.73], [-0.54, 4.9, 28.68], [-1.22, 1.48, 27.63], [-4.97, 11.38, 26.59], [-7.02, 9.33, 26.59], [0.83, 3.53, 25.54], [-8.05, 8.31, 24.49], [1.86, 4.53, 23.39], [-0.19, 2.49, 23.42], [-0.57, 4.89, 22.49], [-1.19, 1.46, 21.23], [-4.97, 11.37, 20.24], [-6.98, 9.38, 20.05], [0.86, 3.71, 19.29], [-2.59, 2.85, 30.78], [-0.88, 7.28, 29.73], [-2.93, 5.24, 29.73], [-3.27, 7.62, 28.68], [-3.95, 4.21, 27.63], [0.49, 5.92, 26.59], [-1.56, 3.87, 26.59], [-1.9, 6.26, 25.54], [-2.59, 2.85, 24.49], [-0.87, 7.3, 23.46], [-2.93, 5.23, 23.49], [-3.27, 7.6, 22.5], [-3.89, 4.27, 21.35], [0.35, 6.01, 20.44], [-1.5, 3.83, 20.38], [-2.05, 6.12, 19.13], [-5.32, 5.58, 30.78], [-3.61, 10.01, 29.73], [-5.66, 7.97, 29.73], [-6.0, 10.36, 28.68], [-6.68, 6.94, 27.63], [-2.24, 8.65, 26.59], [-4.29, 6.6, 26.59], [-4.63, 8.99, 25.54], [-5.32, 5.58, 24.49], [-3.63, 10.03, 23.39], [-5.67, 7.98, 23.42], [-6.02, 10.33, 22.34], [-6.7, 6.98, 21.24], [-2.16, 8.53, 20.44], [-4.33, 6.67, 20.39], [-4.43, 9.01, 19.26]], "largest_force_eV_per_A": 0.079}, "notes_on_the_results": {"warnings": ["The joined cell has rearranged, moving an atom of Rh in ThRh₃ by 1.7 Å, and another search could end elsewhere.", "Alone, the slab of ThRh₃ has rearranged, moving an atom of Rh by 2.0 Å. Its bare levels are that slab's, and the work is measured against it."]}, "run_times": ["structure search with the learned potential PET-MAD and D3 (96 atoms): 206 s on 16 vCPUs (AMD EPYC).", "r²SCAN+rVV10 relaxation of a slab in our DFT code, 3 runs (48 to 96 atoms): 264 to 1,933 s each on 16 vCPUs (AMD EPYC).", "r²SCAN+rVV10 single point of a slab in our DFT code (96 atoms): 539 s on 60 vCPUs (AMD EPYC).", "r²SCAN+rVV10 single point of a slab in our DFT code, 2 runs (48 atoms): 92 to 179 s each on 16 vCPUs (AMD EPYC)."]}